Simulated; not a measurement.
{"material": "amorphous In₈₈Si₆Sn₆ oxide", "nominal_atomic_percent": {"In": 34.38, "O": 60.94, "Si": 2.34, "Sn": 2.34}, "how_its_cells_were_made": "The learned potential PET-MAD-S 1.6 cooled 6 melts of about 99 atoms (starting temperature 2900 to 3600 K) at 74 to 190 K/ps, with its pressure corrected to DFT's, to 45% of their starting temperature, and then to 300 K in a few ps. VASP, in r²SCAN+rVV10 without spin, then relaxed each glass's atoms and volume at 0 K. Springs kept the hot anions from pairing. So fast a quench leaves more disorder than a real glass has, and the composition may really crystallise or unmix.", "cell": "Number 5 of 6. One cell's values scatter about the glass's.", "atoms_in_the_cell": {"In": 34, "O": 61, "Si": 2, "Sn": 3}, "structure": {"method": "A learned potential's quench, last relaxed in r²SCAN+rVV10 by our DFT code.", "cubic_cell_side_angstrom": 10.936, "positions_angstrom": {"In": [[8.52, 10.46, 7.55], [7.76, 4.31, 7.29], [4.54, 3.97, 2.96], [2.23, 1.09, 2.79], [9.07, 7.08, 1.53], [5.24, 10.83, 8.33], [7.44, 4.18, 1.03], [10.33, 2.31, 7.09], [3.28, 7.94, 7.84], [5.94, 6.88, 0.45], [10.67, 10.38, 10.01], [4.81, 4.97, 6.4], [6.11, 9.57, 2.81], [7.47, 9.73, 10.92], [6.73, 6.53, 4.12], [1.91, 5.03, 4.98], [9.38, 10.21, 4.1], [0.91, 7.3, 10.45], [2.14, 2.42, 10.59], [0.63, 10.33, 6.65], [1.9, 5.04, 8.41], [6.64, 7.09, 8.17], [6.36, 9.15, 5.72], [9.78, 7.32, 7.39], [0.73, 9.12, 1.91], [1.19, 4.89, 1.65], [8.31, 1.86, 9.88], [3.26, 7.33, 2.88], [5.64, 1.62, 5.59], [4.97, 1.58, 0.83], [9.43, 4.34, 4.18], [10.3, 1.72, 1.42], [9.74, 4.91, 9.9], [3.29, 10.14, 4.94]], "O": [[3.82, 9.61, 9.19], [2.93, 5.96, 6.7], [8.97, 3.39, 5.88], [1.98, 0.9, 4.9], [6.81, 5.99, 6.23], [1.19, 4.27, 10.29], [2.61, 9.67, 2.95], [6.68, 2.62, 4.19], [1.62, 7.17, 1.55], [6.85, 2.21, 1.64], [4.86, 1.44, 9.61], [8.23, 5.57, 3.0], [8.01, 8.51, 7.12], [7.69, 8.67, 4.24], [4.05, 0.82, 6.7], [10.54, 5.87, 0.66], [5.7, 5.2, 1.65], [5.18, 8.35, 7.17], [7.91, 5.98, 0.1], [5.16, 5.26, 4.39], [1.16, 1.17, 7.58], [10.17, 6.45, 5.48], [7.3, 8.3, 1.56], [0.11, 6.25, 8.7], [1.28, 2.69, 1.79], [1.59, 9.36, 10.86], [8.44, 5.99, 8.37], [5.23, 10.61, 4.46], [2.88, 5.2, 2.93], [10.08, 8.61, 0.25], [9.66, 0.84, 8.59], [6.69, 0.1, 6.66], [2.38, 9.22, 6.5], [6.39, 8.2, 9.87], [5.24, 5.39, 8.55], [5.55, 10.43, 0.93], [10.27, 7.92, 3.1], [7.69, 0.22, 3.22], [3.03, 0.6, 0.77], [5.08, 7.97, 3.85], [0.37, 4.66, 3.6], [4.18, 1.97, 2.81], [9.73, 0.37, 5.91], [10.57, 9.21, 8.19], [3.54, 3.45, 5.35], [4.0, 3.4, 0.12], [1.6, 7.15, 4.42], [1.04, 3.72, 6.58], [0.49, 1.23, 10.62], [8.94, 0.3, 0.34], [9.06, 2.48, 3.05], [9.22, 3.39, 8.54], [10.88, 10.93, 2.68], [3.13, 3.25, 8.33], [5.93, 3.18, 7.17], [7.19, 10.9, 9.23], [10.74, 8.98, 5.26], [2.66, 6.81, 9.41], [4.27, 8.01, 1.1], [9.24, 3.27, 0.37], [6.84, 3.37, 10.01]], "Si": [[0.03, 7.52, 4.54], [7.56, 1.84, 3.07]], "Sn": [[5.01, 3.43, 9.2], [2.54, 2.2, 6.57], [3.6, 9.67, 0.21]]}}, "density": {"method": "The volume that VASP's r²SCAN+rVV10 gave after the learned potential's quench.", "known_error": "It was 4% from the measured density (root mean square) in 45 oxide glasses and dense films.", "g_per_cm3": 6.72}, "thermal_conductivity": {"method": "Calculated by the harmonic theory of Allen and Feldman, in r²SCAN+rVV10 without spin, by our plane-wave PAW DFT code. That relaxed the cell's atoms again at its volume, to 0.003 eV/Å, and found its force constants by perturbation theory, at 500 eV and Γ. They were interpolated to 4×4×4 wavevectors, with the long-ranged forces of the Born charges. A mode's diffusivity sums its couplings to the others by the heat flux, and we gave that sum's delta function a Gaussian's standard deviation of 1 meV, which is four spacings of the lower half of the modes. The modes have Bose–Einstein statistics, and the structure is frozen at every temperature. Anharmonicity, the long free paths of sound waves, any electrons' heat and a film's interfaces are left out.", "known_error": "It usually reads low, and it failed its check on films. For about 55 bulk oxide glasses at room temperature, it gave a median 0.8 of the measured value, and 0.65 to 1.1 for eight in ten. About a quarter of those were measured as diffusivities, which we multiplied by our own heat capacities. For 19 oxide and nitride films the median was 0.8 too, but that range was 0.5 to 1.6, and it predicted the changes between one laboratory's films no better than assuming none. In–Zn and In–Ga–Zn oxides read 0.45 to 0.75, and no oxide of Hf or Zr could be checked. Other temperatures are nearly unchecked, and the cold values can be much lower still, as Si₃N₄'s was at 100 K.", "cautions": ["Some of these results are doubtful; see the notes after them."], "at_300_k_w_per_m_k": 0.805, "along_x_y_and_z_at_300_k_w_per_m_k": [0.784, 0.856, 0.775], "by_temperature_w_per_m_k": {"100 K": 0.456, "150 K": 0.597, "200 K": 0.694, "250 K": 0.76, "300 K": 0.805, "400 K": 0.859, "500 K": 0.887, "600 K": 0.904}, "notes_on_the_results": {"cautions": ["In this cell, the Bragg reflections are near or over our limit for a glass, so there may be some crystalline order.", "In this cell, some interpolated modes away from Γ are imaginary, and are left out."]}}, "dielectric_response": {"method": "Perturbation theory in r²SCAN+rVV10 by our DFT code, on a shifted 2×2×2 mesh, with the ions' part from the harmonic modes at Γ. One soft mode can dominate that part in a cell.", "known_error": "These weren't themselves checked against measurements. In 356 oxide cells both constants were a median 2% above those of a method in VASP, whose static constant erred by about 25% against measured oxides. That one was 1.6 to 1.8 times too high for five of nine films with much La or Zr, and only 0.4 to 0.6 of the four highest measured constants, those of Nb₂O₅, SrTa₂O₆, LaLuO₃ and a bismuth borate.", "electronic_dielectric_constant": 4.41, "static_dielectric_constant": 21.2, "mean_born_charges_e": {"In": 3.28, "O": -2.13, "Si": 3.24, "Sn": 3.99}}, "notes_on_the_results": {"remarks": ["1 of the 6 melts showed Bragg peaks at first, and ended amorphous only when cooled again, faster."]}, "run_times": ["r²SCAN+rVV10 relaxation, perturbation theory with a field and Allen–Feldman sums in our DFT code (100 atoms): 665 s on 16 vCPUs (AMD EPYC)."]}